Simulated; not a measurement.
{"formula": "CdAlSbTe", "space_group": "R3m", "property": "band gap", "method": {"name": "HSE06, without phonons or spin–orbit coupling, but for the values that name the coupling", "program": "dft", "known_error": "In our tests on 150 semiconductors to which it gave 1 to 4 eV, HSE06 missed the measured gap by 0.3 eV on average, and was up to about 1 eV too narrow in ionic ones."}, "notes": ["The change that spin–orbit coupling makes to the gap is from HSE06 made self-consistent with it.", "In our tests on 16 gaps under 4 eV, HSE06 with the coupling was 0.2 eV narrower than measured on average, and it can be 1 eV narrower in an ionic crystal."], "structure": {"cell": {"a": 4.446, "c": 22.143}, "sites": [["Cd", "3a", 0, 0, 0], ["Al", "3a", 0, 0, 0.4946], ["Sb", "3a", 0, 0, 0.1251], ["Te", "3a", 0, 0, 0.6142]], "relaxed_in": "r²SCAN+rVV10", "starting_structure": "a calculated one from the Materials Project"}, "values": {"band_gap_eV": 1.78, "gap_type": "direct", "valence_top_at": "Γ", "conduction_bottom_at": "Γ", "least_direct_gap_eV": 1.78, "band_gap_with_spin_orbit_eV": 1.52, "least_direct_gap_with_spin_orbit_eV": 1.52}, "ground_state": {"method": "r²SCAN+rVV10", "program": "dft", "energy_above_hull_meV_per_atom": 15, "band_gap_eV": 1.5, "band_gap_with_spin_orbit_eV": 1.27, "magnetic_order": "none"}, "run_times": {"this_property": ["HSE06 single point with band energies (4 atoms, 75 k-points, bands at 1 k-point): 45 s on 16 vCPUs (Intel Xeon).", "HSE06 single point (4 atoms, 32 k-points): 7 s on 16 vCPUs (AMD EPYC).", "HSE06+SOC single point (4 atoms, 32 k-points): 36 s on 16 vCPUs (Intel Xeon).", "Together these used 23 vCPU-minutes."]}}